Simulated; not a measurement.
{"formula": "BaIn3Ge2", "space_group": "C2/m", "property": "plasma frequency and Fermi velocity", "method": {"name": "r²SCAN", "program": "The DFT code and BoltzTraP2 26.3.1", "known_error": "In our tests on 28 metals, its plasma frequencies missed the measured ones by 13% in the median and were mostly too high, most of all in the magnets Fe and FeSn, at 1.7 and 2.6 times the measured."}, "notes": ["BoltzTraP2 interpolated the bands from 1326 irreducible k-points. The sums over the Fermi surface are at 300 K, without spin–orbit coupling. The plasma frequency is Drude's, unscreened. All electrons are taken to have one mean free path λ, which isn't calculated. Correlations that make electrons heavier are left out."], "structure": {"cell": {"a": 17.766, "b": 4.361, "c": 9.579, "beta": 117.08}, "sites": [["Ba", "4i", 0.1177, 0, 0.1355], ["In", "4i", 0.0454, 0, 0.6639], ["In", "4i", 0.3109, 0, 0.1244], ["In", "4i", 0.3438, 0, 0.5347], ["Ge", "4i", 0.2119, 0, 0.6669], ["Ge", "4i", 0.4844, 0, 0.1933]], "relaxed_in": "r²SCAN", "starting_structure": "a calculated one from the Alexandria database"}, "values": {"plasma_frequency_eV": 2.78, "rms_fermi_velocity_1e5_m_per_s": 5.39, "resistivity_times_mean_free_path_1e-16_ohm_m2": 36.0, "lowest_plasma_frequency_eV": 2.42, "highest_plasma_frequency_eV": 3.25, "resistivity_times_mean_free_path_along_best_axis_1e-16_ohm_m2": 26.5, "resistivity_times_mean_free_path_along_worst_axis_1e-16_ohm_m2": 46.8}, "ground_state": {"method": "r²SCAN", "program": "dft", "energy_above_hull_meV_per_atom": 118, "magnetic_order": "none"}, "notes_on_the_results": {"notes": ["The plasma frequency is 3.25 eV along b, 2.61 at 6° from a and 2.42 at 6° from the normal to the ab plane, with a root mean square of 2.78. On their own k-mesh, these sums have 0.28 states per eV and atom at the Fermi level.", "The resistivity times λ is 26.5 × 10⁻¹⁶ Ω m² along b, 41.2 at 2° from a and 46.8 at 2° from the normal to the ab plane, with a harmonic mean of 36.0."]}, "run_times": {"this_property": ["r²SCAN single point with band energies, 7 runs (12 atoms, 144 k-points): from 24 s (bands at 320 k-points) to 1.9 min (bands at 1,326 k-points) on 16 vCPUs, summing to 5.9 min.", "BoltzTraP2, band interpolation and Boltzmann transport, 4 runs (12 atoms): from 4 s (5 bands, 64 irreducible k-points) to 13 s (6 bands, 1,326 irreducible k-points) on 4 vCPUs (AMD EPYC), summing to 26 s.", "Together these used 96 vCPU-minutes."]}}